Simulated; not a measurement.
{"formula": "Y2FePt4Ge3", "space_group": "P-4m2", "property": "band gap", "method": {"name": "HSE06, without phonons or spin–orbit coupling", "program": "dft", "known_error": "In our tests HSE06 closed several narrow gaps, of up to 0.3 eV, and an optical one of 0.75 eV. A zero can also be false where the real crystal has a lower symmetry."}, "notes": ["The remaining notes are on the crystal's structure and ground state.", "r²SCAN puts the magnetic metals Cr, Fe and Co too low in energy beside many of their compounds, so one that has been made can seem unstable, most of all where that element is among its competing phases.", "r²SCAN can give a metal moments that are too large, or that the real one lacks, and can choose the wrong order."], "structure": {"cell": {"a": 4.191, "c": 10.318}, "sites": [["Y", "2g", 0, 0.5, 0.2462], ["Fe", "1a", 0, 0, 0], ["Pt", "1c", 0.5, 0.5, 0.5], ["Pt", "1d", 0, 0, 0.5], ["Pt", "2g", 0, 0.5, 0.8688], ["Ge", "1b", 0.5, 0.5, 0], ["Ge", "2g", 0, 0.5, 0.6366]], "relaxed_in": "r²SCAN", "starting_structure": "a calculated one from the Alexandria database"}, "values": {"band_gap_eV": 0.0}, "ground_state": {"method": "r²SCAN", "program": "dft", "energy_above_hull_meV_per_atom": 26, "band_gap_eV": 0.0, "band_gap_with_spin_orbit_eV": 0.0, "magnetic_order": "antiferromagnetic"}, "run_times": {"this_property": ["HSE06 single point with band energies (20 atoms, 50 k-points, bands at 8 k-points, spin-polarised): 2.0 min on 32 vCPUs (AMD EPYC).", "HSE06 single point (20 atoms, 50 k-points, spin-polarised): 2.2 min on 16 vCPUs (AMD EPYC).", "Together these used 1.7 vCPU-hours."]}}